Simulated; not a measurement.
{"formula": "KAl(BH4)4", "space_group": "Fddd", "property": "phonon spectrum", "method": {"name": "harmonic phonons by finite displacements in r²SCAN", "program": "The DFT code for the forces and phonopy 4.13 for the interpolation, with our own scripts for the force constants and sums", "known_error": "In our tests of r²SCAN on insulators without moments, the highest optical frequency at Γ, without any longitudinal shift, was typically 1.3% from the measured one (91 crystals) and the entropy at 298 K 1.2% (62), with nine in ten within about 6 and 4%, but one soft polar mode was 30% too low."}, "notes": ["The force constants are from frozen waves at 5 distinct wavevectors, on a superlattice that is at least 15 Å across.", "The LO–TO splitting is from Born charges and ε∞ found by perturbation theory with r²SCAN.", "The sums over the modes are given whether or not the crystal survives to each temperature, and leave out anharmonicity and thermal expansion.", "An instability between the calculated wavevectors could be missed, as could a weak one to a uniform strain.", "The Debye temperature is that of a Debye spectrum with the same mean frequency, and can lie far from the usual one, which rests on the sound waves.", "The dispersion's lines are in the reciprocal axes of the conventional cell, and run from Γ up to the wave that doubles the primitive cell. A point with * is interpolated, which is least sure for the lowest branches, and can make a real mode imaginary. At ζ = 0 the longitudinal modes have their shift for that direction. Only the lowest and the highest modes are listed, and … stands for the rest.", "Wavevectors q are in the reciprocal axes of the conventional cell.", "The remaining notes are on the crystal's structure and ground state.", "The gap in r²SCAN is typically 20 to 30% too narrow, by our tests."], "caution": "Some of these results are doubtful; see the notes after them.", "structure": {"origin_choice": 2, "cell": {"a": 9.733, "b": 12.135, "c": 14.653}, "sites": [["K", "8a", 0.125, 0.125, 0.125], ["Al", "8b", 0.125, 0.125, 0.625], ["B", "32h", 0.0233, 0.3074, 0.9774], ["H", "32h", 0.0149, 0.0469, 0.8049], ["H", "32h", 0.013, 0.3437, 0.7914], ["H", "32h", 0.0535, 0.0003, 0.6787], ["H", "32h", 0.1116, 0.279, 0.2909]], "relaxed_in": "r²SCAN", "starting_structure": "a calculated one from the Materials Project"}, "values": {"has_imaginary_modes": null, "highest_frequency_cm-1": 2586, "optical_frequencies_at_gamma_cm-1": [55, 64, 64, 65, 77, 81, 99, 109, 110, 115, 118, 120, 120, 123, 137, 159, 190, 199, 222, 228, 231, 237, 240, 248, 251, 252, 266, 297, 301, 342, 342, 346, 348, 368, 374, 429, 430, 446, 452, 452, 460, 469, 475, 500, 500, 501, 502, 509, 525, 632, 637, 641, 643, 651, 654, 699, 701, 985, 987, 992, 996, 996, 999, 999, 1003, 1150, 1156, 1156, 1158, 1158, 1162, 1168, 1172, 1173, 1174, 1180, 1182, 1188, 1189, 1192, 1195, 1266, 1267, 1267, 1269, 1270, 1273, 1301, 1302, 1439, 1445, 1445, 1447, 1447, 1450, 1468, 1471, 2233, 2234, 2234, 2235, 2283, 2284, 2308, 2312, 2326, 2327, 2327, 2329, 2332, 2335, 2375, 2380, 2501, 2507, 2508, 2509, 2509, 2513, 2515, 2525, 2565, 2570, 2574, 2574, 2575, 2583, 2585, 2585], "frequencies_at_zone_boundary_cm-1": {"q = (1, 0, 0)": [33, 33, 69, 69, 76, 76, 83, 83, 90, 90, 97, 97, 108, 108, 111, 111, 128, 128, 174, 174, 218, 218, 234, 234, 237, 237, 250, 250, 253, 253, 302, 302, 340, 340, 348, 348, 370, 370, 429, 429, 451, 451, 458, 458, 472, 472, 500, 500, 514, 514, 515, 515, 634, 634, 641, 641, 653, 653, 700, 700, 986, 986, 994, 994, 998, 998, 1001, 1001, 1154, 1154, 1158, 1158, 1159, 1159, 1170, 1170, 1174, 1174, 1180, 1180, 1189, 1189, 1194, 1194, 1266, 1266, 1268, 1268, 1272, 1272, 1301, 1301, 1440, 1440, 1451, 1451, 1451, 1451, 1468, 1468, 2236, 2236, 2237, 2237, 2283, 2283, 2310, 2310, 2326, 2326, 2328, 2328, 2334, 2334, 2379, 2379, 2505, 2505, 2509, 2509, 2510, 2510, 2522, 2522, 2574, 2574, 2575, 2575, 2579, 2579, 2583, 2583], "q = (1/2, 1/2, 1/2)": [45, 49, 53, 55, 72, 72, 75, 76, 87, 88, 97, 101, 111, 112, 122, 122, 124, 132, 169, 181, 209, 223, 232, 234, 234, 247, 248, 251, 252, 258, 299, 300, 339, 342, 348, 348, 369, 371, 426, 435, 448, 452, 457, 457, 470, 474, 500, 501, 503, 508, 516, 530, 633, 636, 641, 642, 652, 654, 699, 700, 985, 987, 993, 994, 997, 998, 1001, 1002, 1153, 1154, 1156, 1158, 1158, 1165, 1169, 1171, 1173, 1174, 1180, 1181, 1188, 1189, 1193, 1194, 1266, 1266, 1268, 1269, 1271, 1273, 1301, 1302, 1441, 1442, 1446, 1447, 1449, 1456, 1468, 1469, 2234, 2234, 2235, 2240, 2283, 2284, 2309, 2311, 2326, 2327, 2328, 2329, 2333, 2334, 2378, 2379, 2504, 2505, 2505, 2510, 2511, 2518, 2520, 2521, 2567, 2574, 2575, 2575, 2579, 2581, 2582, 2585], "q = (0, 0, 1)": [49, 49, 60, 60, 69, 69, 70, 70, 86, 86, 102, 102, 113, 113, 115, 115, 135, 135, 178, 178, 216, 216, 233, 233, 242, 242, 247, 247, 255, 255, 300, 300, 340, 340, 348, 348, 369, 369, 428, 428, 452, 452, 458, 458, 472, 472, 500, 500, 508, 508, 530, 530, 635, 635, 641, 641, 652, 652, 700, 700, 986, 986, 994, 994, 997, 997, 1002, 1002, 1153, 1153, 1157, 1157, 1162, 1162, 1170, 1170, 1174, 1174, 1181, 1181, 1188, 1188, 1194, 1194, 1266, 1266, 1269, 1269, 1272, 1272, 1301, 1301, 1440, 1440, 1449, 1449, 1454, 1454, 1468, 1468, 2235, 2235, 2240, 2240, 2283, 2283, 2310, 2310, 2326, 2326, 2329, 2329, 2333, 2333, 2378, 2378, 2504, 2504, 2510, 2510, 2511, 2511, 2521, 2521, 2570, 2570, 2579, 2579, 2580, 2580, 2583, 2583], "q = (0, 1, 0)": [56, 56, 62, 62, 72, 72, 84, 84, 91, 91, 93, 93, 104, 104, 112, 112, 124, 124, 178, 178, 210, 210, 234, 234, 243, 243, 251, 251, 255, 255, 298, 298, 342, 342, 347, 347, 370, 370, 439, 439, 449, 449, 457, 457, 472, 472, 502, 502, 507, 507, 511, 511, 634, 634, 641, 641, 652, 652, 700, 700, 986, 986, 994, 994, 998, 998, 1001, 1001, 1155, 1155, 1156, 1156, 1161, 1161, 1170, 1170, 1174, 1174, 1180, 1180, 1188, 1188, 1194, 1194, 1266, 1266, 1268, 1268, 1272, 1272, 1302, 1302, 1445, 1445, 1446, 1446, 1448, 1448, 1469, 1469, 2233, 2233, 2235, 2235, 2285, 2285, 2310, 2310, 2327, 2327, 2328, 2328, 2334, 2334, 2381, 2381, 2507, 2507, 2508, 2508, 2509, 2509, 2522, 2522, 2567, 2567, 2574, 2574, 2580, 2580, 2585, 2585]}, "dispersion_cm-1": {"(ζ, 0, 0)": {"ζ = 0": [0, 0, 0, 55, 64, 64, 77, 81, 81, 99, 110, 115, 118, 119, 120, 120, 123, 137, "…", 2575, 2575, 2575, 2583, 2585, 2585], "ζ = 1/2*": [38, 45, 57, 58, 66, 67, 71, 77, 84, 90, 104, 107, 108, 115, 117, "…", 2577, 2577, 2580, 2582, 2585], "ζ = 1": [33, 33, 69, 69, 76, 76, 83, 83, 90, 90, 97, 97, 108, 108, 111, 111, 128, 128, 174, 174, 218, 218, 234, 234, 237, 237, 250, 250, 253, 253, "…", 2522, 2522, 2574, 2574, 2575, 2575, 2579, 2579, 2583, 2583]}, "(0, ζ, 0)": {"ζ = 0": [0, 0, 0, 55, 64, 64, 65, 77, 81, 99, 109, 110, 115, 119, 120, 123, 134, 137, "…", 2575, 2575, 2583, 2585, 2585], "ζ = 1/2*": [31, 32, 47, 57, 64, 68, 75, 76, 83, 103, 106, 107, 109, 113, 115, "…", 2574, 2577, 2584, 2584, 2585], "ζ = 1": [56, 56, 62, 62, 72, 72, 84, 84, 91, 91, 93, 93, 104, 104, 112, 112, 124, 124, 178, 178, 210, 210, 234, 234, 243, 243, 251, 251, 255, 255, "…", 2522, 2522, 2567, 2567, 2574, 2574, 2580, 2580, 2585, 2585]}, "(0, 0, ζ)": {"ζ = 0": [0, 0, 0, 55, 64, 64, 65, 77, 99, 100, 109, 110, 115, 118, 120, 120, 123, 140, "…", 2575, 2581, 2583, 2585, 2585], "ζ = 1/2*": [29, 34, 39, 58, 63, 67, 71, 82, 93, 94, 96, 110, 110, 112, 120, "…", 2576, 2582, 2582, 2583, 2585], "ζ = 1": [49, 49, 60, 60, 69, 69, 70, 70, 86, 86, 102, 102, 113, 113, 115, 115, 135, 135, 178, 178, 216, 216, 233, 233, 242, 242, 247, 247, 255, 255, "…", 2521, 2521, 2570, 2570, 2579, 2579, 2580, 2580, 2583, 2583]}}, "density_of_states": {"bin_width_cm-1": 200, "percent_of_modes": [15, 14, 11, 6, 5, 14, 6, 6, 0, 0, 0, 12, 12]}, "mean_frequency_cm-1": 1099, "mean_frequency_by_element_cm-1": {"K": 86, "Al": 310, "B": 579, "H": 1342}, "debye_temperature_of_the_mean_frequency_K": 2109, "widest_gap_cm-1": 762, "branch_groups": [{"branches": 18, "range_cm-1": [0, 140], "kinetic_energy_percent": {"B": 39, "K": 32, "H": 17, "Al": 11}}, {"branches": 2, "range_cm-1": [159, 190], "kinetic_energy_percent": {"B": 71, "H": 27}}, {"branches": 10, "range_cm-1": [199, 266], "kinetic_energy_percent": {"H": 52, "B": 36, "Al": 11}}, {"branches": 2, "range_cm-1": [297, 302], "kinetic_energy_percent": {"H": 65, "B": 25}}, {"branches": 4, "range_cm-1": [338, 348], "kinetic_energy_percent": {"H": 93}}, {"branches": 2, "range_cm-1": [368, 374], "kinetic_energy_percent": {"H": 98}}, {"branches": 6, "range_cm-1": [423, 460], "kinetic_energy_percent": {"H": 61, "B": 25, "Al": 14}}, {"branches": 2, "range_cm-1": [469, 476], "kinetic_energy_percent": {"B": 72, "H": 28}}, {"branches": 6, "range_cm-1": [498, 540], "kinetic_energy_percent": {"H": 39, "B": 35, "Al": 26}}, {"branches": 4, "range_cm-1": [632, 643], "kinetic_energy_percent": {"H": 90, "B": 10}}, {"branches": 2, "range_cm-1": [651, 654], "kinetic_energy_percent": {"H": 88, "B": 11}}, {"branches": 2, "range_cm-1": [699, 701], "kinetic_energy_percent": {"H": 87}}, {"branches": 8, "range_cm-1": [984, 1003], "kinetic_energy_percent": {"H": 85, "B": 15}}, {"branches": 16, "range_cm-1": [1150, 1195], "kinetic_energy_percent": {"H": 93}}, {"branches": 6, "range_cm-1": [1266, 1273], "kinetic_energy_percent": {"H": 92}}, {"branches": 2, "range_cm-1": [1301, 1302], "kinetic_energy_percent": {"H": 91}}, {"branches": 6, "range_cm-1": [1439, 1457], "kinetic_energy_percent": {"H": 97}}, {"branches": 2, "range_cm-1": [1468, 1471], "kinetic_energy_percent": {"H": 98}}, {"branches": 4, "range_cm-1": [2233, 2245], "kinetic_energy_percent": {"H": 95}}, {"branches": 2, "range_cm-1": [2282, 2285], "kinetic_energy_percent": {"H": 97}}, {"branches": 2, "range_cm-1": [2308, 2312], "kinetic_energy_percent": {"H": 94}}, {"branches": 6, "range_cm-1": [2326, 2335], "kinetic_energy_percent": {"H": 94}}, {"branches": 2, "range_cm-1": [2375, 2383], "kinetic_energy_percent": {"H": 91}}, {"branches": 8, "range_cm-1": [2501, 2525], "kinetic_energy_percent": {"H": 95}}, {"branches": 8, "range_cm-1": [2565, 2586], "kinetic_energy_percent": {"H": 89, "B": 11}}], "zero_point_energy_meV_per_atom": 204.4, "vibrational_free_energy_meV_per_atom": {"50 K": 204, "100 K": 203, "200 K": 197, "298 K": 188, "600 K": 139, "1000 K": 38}, "vibrational_entropy_J_per_K_mol_atoms": {"50 K": 1.3, "100 K": 3.5, "200 K": 7.6, "298 K": 11.1, "600 K": 19.8, "1000 K": 28.6}, "isochoric_heat_capacity_J_per_K_mol_atoms": {"50 K": 2.2, "100 K": 4.4, "200 K": 7.5, "298 K": 9.9, "600 K": 15.2, "1000 K": 19.4}, "isochoric_specific_heat_at_298_K_J_per_g_K": 1.73, "mean_on_site_force_constant_N_per_m": {"K": 22, "Al": 234, "B": 513, "H": 146}, "rms_displacement_along_one_axis_at_298_K_Å": null, "rms_displacement_along_one_axis_at_0_K_Å": null, "rms_displacement_by_axis_at_298_K_Å": null}, "ground_state": {"method": "r²SCAN", "program": "dft", "energy_above_hull_meV_per_atom": 0, "magnetic_order": "none"}, "notes_on_the_results": {"notes": ["The optical frequencies at Γ are without the shift of the longitudinal modes, which takes none above the highest.", "The zone's boundary is listed only where a wave doubles the cell. The softest mode there has 38% of its kinetic energy on K, 30% on B, 20% on Al and 11% on H. K moves furthest.", "A mode at Γ or on the zone's boundary is too soft, beside the calculation's noise, to be sure of its frequency or that it's real, so the displacements are unsettled and may be far off, and the sums at 50 to 200 K are less sure than the rest."]}, "run_times": {"this_property": ["r²SCAN single point (44 atoms, 32 k-points): 15 s on 4 vCPUs (AMD EPYC).", "r²SCAN single point, 154 runs: from 7 s (44 atoms, 32 k-points) to 28 s (88 atoms, 16 k-points) on 16 vCPUs, summing to 36 min.", "r²SCAN DFPT permittivity and Born charges with their ground state (44 atoms, 3×3×3 k-mesh, further k-points of its own for the field's response): 11 s on 16 vCPUs (AMD EPYC).", "phonopy, phonon spectrum and thermal properties from given force constants (44 atoms): 26 s on 4 vCPUs (Intel Xeon).", "phonopy, phonon density of states from given force constants (44 atoms): 6 s on 4 vCPUs (Intel Xeon).", "phonopy, phonon dispersion from given force constants (44 atoms): 3 s on 4 vCPUs (Intel Xeon).", "Together these used 9.7 vCPU-hours."]}}